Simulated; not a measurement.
{"formula": "Ag2MgScF7", "space_group": "Imm2", "property": "dielectric response", "method": {"name": "r²SCAN perturbation theory, at 0 K", "program": "dft", "known_error": "In our tests against measurements, in r²SCAN, electronic permittivities under 5, in transition metals' compounds, were typically 10% off (4 crystals)."}, "notes": ["The indices and the reflectance, at normal incidence, hold well below the gap and above the vibrations, and the polarisability is by Clausius and Mossotti's relation. A single permittivity is a mean over directions, and the single index and the reflectance follow from the mean electronic permittivity. The principal indices are listed lowest first, and the birefringence is their spread.", "Tensors have x along a and y in the plane of a and b, and a Born tensor is that of the atom at its site's listed position, with a row for each direction of the field. An element's sites are numbered in the structure's order.", "The listed frequencies are harmonic, at Γ and transverse, with each degenerate set given once. Stability away from Γ wasn't calculated.", "The remaining notes are on the crystal's structure and ground state.", "r²SCAN puts Cu's and Ag's filled d levels too high, so such a compound's gap is typically 1 to 2 eV too narrow, and can close."], "caution": "Some of these results are doubtful; see the notes after them.", "structure": {"cell": {"a": 7.408, "b": 10.487, "c": 7.779}, "sites": [["Ag", "4c", 0.2431, 0, 0], ["Ag", "4d", 0, 0.2632, 0.2132], ["Mg", "4c", 0.2483, 0, 0.4644], ["Sc", "4d", 0, 0.2482, 0.7166], ["F", "2a", 0, 0, 0.3841], ["F", "2b", 0, 0.5, 0.0402], ["F", "4d", 0, 0.1535, 0.9452], ["F", "4d", 0, 0.349, 0.4921], ["F", "8e", 0.1983, 0.1325, 0.6393], ["F", "8e", 0.1995, 0.3674, 0.7884]], "relaxed_in": "r²SCAN", "starting_structure": "a calculated one from the Materials Cloud three-dimensional crystals database, as copied in the data set Massive Atomic Diversity"}, "values": {"static_permittivity": null, "electronic_permittivity": 2.49, "ionic_permittivity": null, "refractive_index": 1.58, "principal_refractive_indices": [1.57, 1.575, 1.587], "birefringence": 0.017, "reflectance_below_the_gap": 0.05, "electronic_polarisability_Å3_per_formula_unit": 12.0, "static_permittivity_tensor": null, "electronic_permittivity_tensor": [[2.52, 0, 0], [0, 2.48, 0], [0, 0, 2.47]], "born_charges_e": [{"site": "Ag1", "mean": 1.36, "tensor": [[1.48, 0, 0.17], [0, 1.46, 0], [0.15, 0, 1.13]]}, {"site": "Ag2", "mean": 1.37, "tensor": [[1.47, 0, 0], [0, 1.24, 0.11], [0, 0.14, 1.4]]}, {"site": "Mg", "mean": 2.16, "tensor": [[2.01, 0, -0.16], [0, 2.24, 0], [0.04, 0, 2.25]]}, {"site": "Sc", "mean": 3.59, "tensor": [[3.77, 0, 0], [0, 3.52, -0.33], [0, -0.41, 3.5]]}, {"site": "F1", "mean": -1.13, "tensor": [[-1.25, 0, 0], [0, -1.11, 0], [0, 0, -1.04]]}, {"site": "F2", "mean": -1.14, "tensor": [[-1.22, 0, 0], [0, -1.21, 0], [0, 0, -1.01]]}, {"site": "F3", "mean": -1.26, "tensor": [[-0.99, 0, 0], [0, -1.22, 0.34], [0, 0.32, -1.58]]}, {"site": "F4", "mean": -1.25, "tensor": [[-1.01, 0, 0], [0, -1.18, 0.24], [0, 0.23, -1.55]]}, {"site": "F5", "mean": -1.2, "tensor": [[-1.41, 0.33, 0.19], [0.31, -1.2, -0.24], [0.13, -0.21, -1.0]]}, {"site": "F6", "mean": -1.21, "tensor": [[-1.33, -0.34, -0.15], [-0.33, -1.25, -0.14], [-0.09, -0.12, -1.06]]}], "infrared_active_frequencies_cm-1": [19, 24, 24, 46, 59, 62, 64, 71, 87, 98, 108, 114, 127, 130, 141, 156, 157, 161, 174, 177, 181, 189, 195, 195, 209, 217, 234, 234, 250, 259, 269, 278, 280, 298, 301, 380, 397, 403, 406, 413, 416, 418, 420, 444, 493, 501, 502, 524, 530, 539, 550], "permittivity_that_each_adds": null, "other_optical_frequencies_cm-1": [28, 54, 63, 145, 153, 159, 185, 202, 219, 424, 429, 508], "highest_polar_longitudinal_frequency_cm-1": 605}, "ground_state": {"method": "r²SCAN", "program": "dft", "energy_above_hull_meV_per_atom": 8, "magnetic_order": "none"}, "notes_on_the_results": {"notes": ["The static permittivity is too unsure to count as a result. A polar vibration, at 19 cm⁻¹, is too near zero to tell whether the crystal would distort, since for such a vibration a real frequency under 20 cm⁻¹ can't be told from an imaginary one. As calculated, the static permittivity would be 7.61 along a, 25.5 along b and 12.1 along c, with a mean of 15.1. The polar vibrations' mean frequency, weighted by what each adds and taken over inverse squares, is only roughly 27 cm⁻¹.", "The lowest optical vibration's kinetic energy is 83% Ag and 12% F, and the highest one's 99% F."]}, "run_times": {"this_property": ["r²SCAN DFPT Γ-point phonons, permittivity and Born charges with their ground state (22 atoms, 48 k-points, further k-points of its own for the field's response): 93 s on 16 vCPUs (AMD EPYC)."]}}